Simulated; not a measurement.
{"material": "Fm-3m InTe(100) on Fd-3m SrPd₂(100)", "family": "joints between two conductors", "design": {"substrate": "SrPd2", "film": "InTe", "fit": 1}, "method": "One abrupt interface between two stoichiometric slabs in vacuum, at 0 K, with the film strained to the substrate. Indices are on the axes of each space group's standard setting. Each crystal was relaxed beforehand in r²SCAN+rVV10 in VASP. The learned potential PET-MAD ranked its faces and endings, and with D3 chose the arrangement, and but for magnetic metals and some other magnets set the film's thinning and inner displacements and each slab's far face, which DFT holds as they are. r²SCAN+rVV10 in our DFT code (PAW, 480 eV, dipole correction) relaxed up to 6 Å on each side of the interface, and the same atoms of each slab alone, for up to three pairs of endings. The values are those of the pair with the highest work of separation less the cost of its two cuts, which is the potential's less what the bare slabs gain in DFT.", "check_against_measurements": {"summary": "The works were compared with published values for 30 pairs. The 6 pairs of solid elements, whose values rest on estimated surface energies, were 0.27 J/m² off (root mean square), but the 24 of a metal on a carbide, nitride or boride, mostly measured as liquid drops and then raised by 28% (the median by which the solid metals' calculated surface energies exceed their liquids' measured surface tensions), were 1.3 J/m² too high on average, and their differences hardly beat predicting none (1.15 against 1.26 J/m²). The work functions of 41 faces, nearly all of elements, were 0.31 eV off, and 0.11 eV too low on average. Works between other compounds, and the distance, are unchecked. About a fifth of the library was added after this comparison: most of its magnets, ordered alloys and semimetals, every crystal of over 24 atoms, and those with Pr, Nd or a noble gas.", "properties": {"work of separation": {"bar": "missed, with an error in a change of 1.18 J/m², against a bar of 0.45 and 1.44 for predicting no change", "least_change_taken_as_resolved": "1.45 J/m²"}, "contact potential": {"bar": "missed, with an error in a change of 0.41 eV, against a bar of 0.30 and 0.82 for predicting no change", "least_change_taken_as_resolved": "0.45 eV"}}}, "warnings": ["Nothing tests how far the two crystals would react in time, or whether this interface could be grown. Other faces, endings or oxygen contents can give very different values."], "caution": "Some of these results are doubtful; see the notes after them.", "substrate": {"formula": "SrPd2", "space_group": "Fd-3m", "lattice_lengths_A": [7.834, 7.834, 7.834], "face": "(100)", "cells_in_the_ending": 1, "outer_planes_before_relaxing": "Sr, Pd₂ at 1.0 Å, Sr at 2.0 Å, Pd₂ at 2.9 Å", "on_the_relaxed_bare_face": "each element's outermost atom lies at a depth of 0.0 Å for Sr and 1.1 Å for Pd", "bare_work_function_eV": 2.49}, "film": {"formula": "InTe", "space_group": "Fm-3m", "lattice_lengths_A": [6.197, 6.197, 6.197], "face": "(100)", "cells_in_the_ending": 1, "outer_planes_before_relaxing": "InTe, InTe at 3.1 Å", "on_the_relaxed_bare_face": "each element's outermost atom lies at a depth of 0.0 Å for Te and 0.3 Å for In", "note": "The lattice lengths are the unstrained crystal's, and the bare levels the strained film's.", "bare_work_function_eV": 4.45}, "fit": "8 cells of InTe(100) on 5 of SrPd₂(100), with [010] along [01-3], in 153.4 Å² and 154 atoms; the film is strained by −0.1% and −0.1% in the plane and +0.3% along its normal", "values": {"work_of_separation_J_per_m2": 1.61, "shortest_distance_across_A": 2.59, "contact_potential_eV": 1.95}, "standard_errors": {"work_of_separation_J_per_m2": 0.06, "contact_potential_eV": 0.69, "shortest_distance_across_A": 0.01}, "definitions": {"work_of_separation_J_per_m2": "The energy to part the interface into two relaxed slabs, with the film still strained.", "shortest_distance_across_A": "The shortest distance between an atom of the substrate and one of the film.", "contact_potential_eV": "The film's work function less the substrate's, on the bare faces that join.", "standard_errors": "Rough allowances for tied endings, a field in a slab, charge in r²SCAN's bands or a semimetal's gap on the k-mesh. They aren't statistical, and leave out the method's own error."}, "search": ["the learned potential PET-MAD, with D3's dispersion, relaxed 30 placings of 3 pairs of endings, and has a work of separation of 1.65 J/m² for this one", "SrPd₂ ends, before relaxing and in one cell of its face, in Sr, Pd₂ at 1.0 Å, Sr at 2.0 Å, Pd₂ at 2.9 Å", "InTe ends, before relaxing and in one cell of its face, in InTe, InTe at 3.1 Å"], "other_endings": ["in the same DFT with SrPd₂ ending in Pd, Sr at 1.0 Å, Pd₂ at 2.0 Å, Sr at 2.9 Å (the cut goes through a plane of Pd₂, and leaves it partly filled, with Pd), which ranks 0.00 J/m² behind: contact potential +1.30 eV and work of separation 1.72 J/m², with a bare work function of 3.14 eV for SrPd₂ and In–Pd nearest across (its joined cell's furthest atom, of In, moved 2.45 Å; less sure, for a rearranged joined cell, the start of a reaction or of mixing and a slab that may have changed form)", "in the same DFT with SrPd₂ ending in Pd₂, Sr at 1.0 Å, Pd₂ at 2.0 Å, Sr at 2.9 Å, which ranks 0.04 J/m² behind: contact potential +0.57 eV and work of separation 1.56 J/m², with a bare work function of 3.87 eV for SrPd₂ and Te–Pd nearest across (its joined cell's furthest atom, of In, moved 1.78 Å; less sure, for a rearranged joined cell)", "another pair of endings ties with the first, in this ranking or in the potential's alone, so its values could have come first"], "bonding": "shortest distance across 2.59 Å (In–Pd, the film's atom first); contacts within 1.17 times their covalent radii and 0.7 Å of both atoms' shortest: In–Pd 3.9 per nm² at 2.59–2.75 Å, Te–Pd 2.6 per nm² at 2.62–2.67 Å, Te–Sr 11.1 per nm² at 3.21–3.48 Å, In–Sr 2.6 per nm² at 3.26–3.83 Å", "structure": {"cell_A": [[5.539, 11.078, 0.0], [-11.078, 5.539, 0.0], [0.0, 0.0, 36.0]], "symbols": "Pd Pd Sr Pd Pd Sr Pd Pd Sr Pd Pd Sr Pd Pd Sr Pd Pd Sr Pd Pd Sr Pd Pd Sr Pd Pd Sr Pd Pd Sr Pd Pd Sr Pd Pd Sr Pd Pd Sr Pd Pd Sr Pd Pd Sr Pd Pd Sr Pd Pd Sr Pd Pd Sr Pd Pd Sr Pd Pd Sr Pd Pd Sr Pd Pd Sr Pd Pd Sr Pd Pd Sr Pd Pd Sr Pd Pd Sr Pd Pd Sr Pd Pd Sr Pd Pd Sr Pd Pd Sr In Te In Te In Te In Te In Te In Te In Te In Te In Te In Te In Te In Te In Te In Te In Te In Te In Te In Te In Te In Te In Te In Te In Te In Te In Te In Te In Te In Te In Te In Te In Te In Te", "substrate_atoms": 90, "positions_from_the_learned_potential_A": [[-4.14, 8.31, 6.51], [-1.39, 8.31, 6.51], [-2.76, 5.54, 6.85], [-5.54, 9.71, 8.35], [-5.54, 6.91, 8.36], [-2.77, 8.31, 9.2], [-1.4, 5.54, 10.22], [-4.13, 5.54, 10.22], [-0.0, 8.31, 11.18], [-2.77, 6.91, 12.17], [-2.78, 9.69, 12.17], [-5.51, 5.53, 13.15], [-4.19, 8.25, 14.08], [-1.41, 8.3, 14.1], [-2.83, 5.73, 15.41], [-5.58, 9.68, 15.93], [-5.67, 6.98, 15.98], [-1.58, 8.69, 18.03], [-4.14, 13.85, 6.51], [-1.39, 13.84, 6.51], [-2.76, 11.08, 6.85], [-5.54, 15.25, 8.35], [-5.54, 12.45, 8.36], [-2.77, 13.85, 9.2], [-1.4, 11.08, 10.22], [-4.13, 11.08, 10.22], [-0.0, 13.85, 11.18], [-2.77, 12.44, 12.17], [-2.77, 15.23, 12.16], [-5.54, 11.08, 13.11], [-4.12, 13.81, 14.12], [-1.4, 13.82, 14.09], [-2.79, 10.96, 15.15], [-5.49, 15.19, 16.02], [-5.44, 12.45, 16.1], [-2.74, 13.77, 17.64], [-9.68, 8.31, 6.51], [-6.93, 8.31, 6.51], [-8.3, 5.54, 6.85], [0.0, 4.17, 8.35], [0.0, 1.37, 8.36], [-8.31, 8.31, 9.2], [-6.94, 5.54, 10.22], [-9.67, 5.54, 10.22], [-5.54, 8.31, 11.18], [-8.31, 6.92, 12.15], [-8.32, 9.72, 12.15], [5.53, 11.07, 13.09], [1.38, 2.78, 14.04], [-6.98, 8.36, 14.07], [-8.35, 5.53, 15.08], [0.13, 4.14, 16.0], [0.05, 1.38, 15.95], [-8.4, 8.4, 17.6], [1.4, 8.31, 6.51], [4.15, 8.31, 6.51], [-8.3, 11.08, 6.85], [0.0, 9.71, 8.35], [0.0, 6.91, 8.36], [2.77, 8.31, 9.2], [-6.94, 11.08, 10.22], [1.4, 5.54, 10.22], [-5.54, 13.85, 11.18], [2.8, 6.92, 12.15], [2.8, 9.7, 12.16], [-0.06, 5.53, 13.15], [1.39, 8.29, 14.0], [-6.89, 13.8, 14.13], [2.79, 5.66, 15.17], [0.04, 9.7, 15.85], [0.08, 6.92, 15.94], [3.62, 8.14, 18.18], [-4.14, 2.77, 6.51], [-1.39, 2.77, 6.51], [2.77, 11.08, 6.85], [-5.54, 4.17, 8.35], [0.0, 12.45, 8.36], [-2.77, 2.77, 9.2], [4.14, 11.08, 10.22], [1.4, 11.08, 10.22], [-0.0, 2.77, 11.18], [-2.77, 1.39, 12.21], [-2.77, 4.16, 12.2], [0.01, 11.12, 13.12], [-4.14, 2.85, 14.17], [-1.43, 2.8, 14.18], [2.84, 10.91, 15.15], [-5.62, 4.15, 16.02], [-0.08, 12.52, 15.98], [-2.41, 2.64, 17.52], [-7.28, 9.48, 29.21], [1.03, 5.32, 29.49], [1.03, 5.32, 26.38], [-7.28, 9.48, 26.19], [-7.24, 9.62, 22.86], [1.07, 5.17, 23.31], [0.24, 5.48, 18.23], [-7.3, 10.46, 19.89], [-4.51, 15.01, 29.21], [3.8, 10.86, 29.49], [3.8, 10.86, 26.38], [-4.51, 15.02, 26.19], [-4.41, 15.07, 23.01], [3.86, 10.87, 23.28], [3.47, 11.05, 20.35], [-4.91, 14.61, 20.09], [-5.9, 5.32, 29.21], [-8.67, 6.71, 29.49], [-8.66, 6.71, 26.38], [-5.9, 5.32, 26.19], [-5.9, 5.46, 23.02], [-8.64, 6.74, 23.15], [-10.65, 5.61, 18.16], [-6.77, 5.6, 17.97], [-1.74, 6.71, 29.21], [-4.51, 8.09, 29.49], [-4.51, 8.09, 26.38], [-1.74, 6.71, 26.19], [-1.7, 6.23, 23.25], [-4.6, 8.26, 23.19], [-4.82, 8.05, 19.98], [-2.73, 5.61, 18.72], [-3.13, 10.86, 29.21], [-5.9, 12.25, 29.49], [-5.9, 12.25, 26.38], [-3.13, 10.86, 26.19], [-3.18, 11.08, 23.02], [-5.88, 12.34, 23.28], [-5.03, 10.82, 18.2], [-2.58, 11.29, 19.9], [1.03, 12.24, 29.21], [-1.74, 13.63, 29.49], [-1.74, 13.63, 26.38], [1.03, 12.25, 26.19], [1.04, 12.08, 23.01], [-1.73, 13.73, 23.24], [0.08, 12.77, 20.33], [1.03, 11.12, 17.87], [-0.36, 2.55, 29.21], [-3.13, 3.94, 29.49], [-3.13, 3.94, 26.38], [-0.36, 2.56, 26.19], [-0.29, 2.49, 22.93], [-3.1, 3.72, 23.16], [-5.08, 4.65, 20.31], [-0.01, 2.44, 19.89], [2.41, 8.09, 29.21], [-0.36, 9.48, 29.49], [-0.36, 9.48, 26.38], [2.41, 8.09, 26.19], [2.26, 8.0, 22.88], [-0.46, 9.57, 23.35], [-1.87, 8.1, 21.17], [0.91, 7.64, 19.98]], "relaxed_positions_A": [[-4.14, 8.31, 6.51], [-1.39, 8.31, 6.51], [-2.76, 5.54, 6.85], [-5.54, 9.71, 8.35], [-5.54, 6.91, 8.36], [-2.77, 8.31, 9.2], [-1.4, 5.54, 10.22], [-4.13, 5.54, 10.22], [0.0, 8.31, 11.18], [-2.78, 6.91, 12.17], [-2.77, 9.67, 12.17], [-5.52, 5.52, 13.15], [-4.19, 8.26, 14.07], [-1.4, 8.27, 14.09], [-2.84, 5.72, 15.38], [-5.56, 9.68, 15.91], [-5.7, 6.99, 16.0], [-1.55, 8.71, 18.11], [-4.14, 13.85, 6.51], [-1.39, 13.84, 6.51], [-2.76, 11.08, 6.85], [-5.54, 15.25, 8.35], [-5.54, 12.45, 8.36], [-2.77, 13.85, 9.2], [-1.4, 11.08, 10.22], [-4.13, 11.08, 10.22], [0.0, 13.85, 11.18], [-2.77, 12.44, 12.19], [-2.78, 15.21, 12.17], [-5.53, 11.08, 13.1], [-4.12, 13.8, 14.14], [-1.4, 13.8, 14.1], [-2.76, 10.93, 15.15], [-5.51, 15.18, 16.01], [-5.45, 12.44, 16.1], [-2.79, 13.73, 17.59], [-9.68, 8.31, 6.51], [-6.93, 8.31, 6.51], [-8.3, 5.54, 6.85], [0.0, 4.17, 8.35], [0.0, 1.37, 8.36], [-8.31, 8.31, 9.2], [-6.94, 5.54, 10.22], [-9.67, 5.54, 10.22], [-5.54, 8.31, 11.18], [-8.31, 6.92, 12.16], [-8.33, 9.71, 12.16], [5.53, 11.07, 13.09], [1.38, 2.78, 14.07], [-6.98, 8.35, 14.07], [-8.35, 5.52, 15.06], [0.12, 4.13, 16.01], [0.03, 1.39, 15.93], [-8.33, 8.4, 17.54], [1.4, 8.31, 6.51], [4.15, 8.31, 6.51], [-8.3, 11.08, 6.85], [0.0, 9.71, 8.35], [0.0, 6.91, 8.36], [2.77, 8.31, 9.2], [-6.94, 11.08, 10.22], [1.4, 5.54, 10.22], [-5.54, 13.85, 11.18], [2.8, 6.92, 12.16], [2.8, 9.69, 12.18], [-0.05, 5.52, 13.14], [1.4, 8.26, 14.03], [-6.9, 13.79, 14.15], [2.8, 5.64, 15.16], [0.06, 9.65, 15.87], [0.09, 6.9, 15.97], [3.54, 8.16, 18.17], [-4.14, 2.77, 6.51], [-1.39, 2.77, 6.51], [2.77, 11.08, 6.85], [-5.54, 4.17, 8.35], [0.0, 12.45, 8.36], [-2.77, 2.77, 9.2], [4.14, 11.08, 10.22], [1.4, 11.08, 10.22], [0.0, 2.77, 11.18], [-2.76, 1.39, 12.22], [-2.78, 4.16, 12.21], [0.02, 11.1, 13.12], [-4.13, 2.81, 14.17], [-1.42, 2.8, 14.17], [2.83, 10.92, 15.15], [-5.65, 4.12, 16.02], [-0.04, 12.49, 16.0], [-2.46, 2.62, 17.52], [-7.28, 9.51, 29.37], [1.03, 5.36, 29.66], [1.03, 5.36, 26.54], [-7.28, 9.51, 26.36], [-7.27, 9.64, 22.69], [1.11, 5.21, 23.4], [0.24, 5.46, 18.28], [-7.33, 10.6, 19.76], [-4.51, 15.05, 29.37], [3.8, 10.9, 29.66], [3.8, 10.9, 26.54], [-4.51, 15.05, 26.36], [-4.4, 15.13, 23.01], [3.86, 10.88, 23.29], [3.46, 11.19, 20.39], [-4.98, 14.66, 20.02], [-5.89, 5.36, 29.37], [-8.66, 6.74, 29.66], [-8.66, 6.74, 26.54], [-5.89, 5.36, 26.36], [-5.93, 5.51, 23.17], [-8.62, 6.83, 23.05], [-10.64, 5.64, 18.13], [-6.81, 5.54, 17.95], [-1.74, 6.74, 29.37], [-4.51, 8.13, 29.66], [-4.5, 8.13, 26.54], [-1.74, 6.74, 26.36], [-1.65, 6.27, 23.41], [-4.64, 8.35, 23.19], [-4.7, 7.98, 20.01], [-2.72, 5.62, 18.64], [-3.12, 10.9, 29.37], [-5.89, 12.28, 29.66], [-5.89, 12.28, 26.54], [-3.12, 10.9, 26.36], [-3.19, 11.15, 23.11], [-5.91, 12.36, 23.26], [-4.95, 10.74, 18.2], [-2.56, 11.34, 19.94], [1.03, 12.28, 29.37], [-1.74, 13.67, 29.66], [-1.74, 13.67, 26.54], [1.03, 12.28, 26.36], [1.11, 12.14, 23.09], [-1.71, 13.79, 23.21], [0.01, 12.89, 20.45], [1.05, 11.04, 17.9], [-0.35, 2.59, 29.37], [-3.12, 3.97, 29.66], [-3.12, 3.98, 26.54], [-0.35, 2.59, 26.36], [-0.27, 2.55, 22.92], [-3.06, 3.78, 23.04], [-5.08, 4.78, 20.39], [0.1, 2.57, 19.76], [2.42, 8.13, 29.37], [-0.35, 9.51, 29.66], [-0.35, 9.51, 26.54], [2.42, 8.13, 26.36], [2.31, 8.02, 22.99], [-0.4, 9.63, 23.4], [-1.86, 8.18, 21.31], [0.89, 7.6, 20.07]], "largest_force_eV_per_A": 0.031}, "notes_on_the_results": {"warnings": ["The joined cell has rearranged, moving an atom of Sr in SrPd₂ by 1.7 Å and an atom of In in InTe by 3.0 Å, and another search could end elsewhere.", "The crystals have begun to react or mix, and the values include that. These atoms have lost at least half of their shortest bonds to their own crystal, and are bonded to the other: 1 Sr of SrPd₂ (from Pd to In), 1 In of InTe (from Te to Pd) and 1 Te of InTe (from In to Pd).", "In the joined cell, through much of the slab of InTe, some distances between neighbours have changed by about 0.6 Å beyond any strain, so it may no longer have the structure that is named."]}, "run_times": ["structure search with the learned potential PET-MAD and D3 (154 atoms): 309 s on 16 vCPUs (AMD EPYC).", "r²SCAN+rVV10 relaxation of a slab in our DFT code, 7 runs (64 to 154 atoms): 48 to 701 s each on 16 vCPUs (AMD EPYC, Intel Xeon).", "r²SCAN+rVV10 single point of a slab in our DFT code, 3 runs (154 atoms): 336 to 611 s each on 60 vCPUs (AMD EPYC, Intel Xeon).", "r²SCAN+rVV10 single point of a slab in our DFT code, 4 runs (64 to 90 atoms): 68 to 235 s each on 16 vCPUs (AMD EPYC)."]}